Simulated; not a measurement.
{"formula": "LaCuS2", "space_group": "P2_1/c", "property": "point defect", "of": {"defect": "Cu on La's site"}, "method": {"name": "r²SCAN supercell at one k-point, searched from several starting structures in PBEsol, corrected for its size, and set against HSE06's band edges", "program": "VASP 6.6.1, with our DFT code for the band edges and the permittivity, and pydefect 0.10.1 for the correction", "known_error": "This sort of defect wasn't checked systematically, but donors' levels deeper than 0.1 eV were 0.4 eV from measured ones on average, and anion vacancies' 0.6 eV; formation energies were 0.5 eV off for Schottky and Frenkel pairs, nearly all in halides, and a like calculation of neutral oxygen vacancies was 0.8 eV off."}, "notes": ["Charges from +4 to −4 were calculated, in a supercell of 48 atoms whose images lie 9.9 Å apart. There, at one mean-value k-point, away from Γ, VASP relaxed 36 defect structures with PBEsol, and then, with r²SCAN, the best at each charge that the defect held. A relaxation stops, often at its first step in the second functional, once it is predicted to gain under 4 meV more in the first or 8 meV in the second, and that gain is counted. One that runs out of steps may have up to 50 meV left. The size correction (after Kumagai and Oba) uses a static permittivity of 16.2 to 20.0 by axis.", "The remaining notes are on the crystal's structure and ground state.", "A real form can lie above another if it is made at high pressure or temperature. DFT can also misrank two forms, as r²SCAN puts rutile above anatase, and hcp Co above bcc.", "r²SCAN puts Cu's and Ag's filled d levels too high, so such a compound's gap is typically 0.6 to 1.1 eV too narrow, and can close."], "caution": "Some of these results are doubtful; see the notes after them.", "values": {"host_band_gap_eV": 2.19, "stable_charges": null, "transition_levels": [{"charges": "0/-1", "above_valence_band_eV": null, "below_conduction_band_eV": null}, {"charges": "-1/-2", "above_valence_band_eV": 1.01, "below_conduction_band_eV": 1.19}], "formation_energy_with_fermi_level_at_valence_band_top_eV": {"0": null, "-1": 2.11, "-2": 3.12, "-4": 8.05}, "formation_energy_with_fermi_level_in_mid_gap_eV": 0.93, "growth_for_these_energies": {"favours_the_defect": "most", "chemical_potentials_from_elements_at_0_K_eV": {"Cu": -0.2, "La": -5.83}, "in_equilibrium_with": ["solid CuS from the Materials Project"]}, "opposite_growth": {"chemical_potentials_from_elements_at_0_K_eV": {"Cu": 0.0, "La": -4.84}, "in_equilibrium_with": ["elemental Cu", "solid La₂S₃ from the Materials Project"], "adds_to_formation_energy_eV": 0.8}, "unpaired_electrons": {"0": 0, "-1": 1, "-2": 0}}, "structure": {"cell": {"a": 6.618, "b": 7.311, "c": 6.929, "beta": 98.05}, "sites": [["La", "4e", 0.1898, 0.0534, 0.301], ["Cu", "4e", 0.4258, 0.6608, 0.4496], ["S", "4e", 0.092, 0.7261, 0.4984], ["S", "4e", 0.4156, 0.1173, 0.725]], "relaxed_in": "r²SCAN", "starting_structure": "a measured one from the Crystallography Open Database"}, "ground_state": {"method": "r²SCAN", "program": "our DFT code", "energy_above_hull_meV_per_atom": 12, "magnetic_order": "none"}, "notes_on_the_results": {"notes": ["Aligned by the mean electrostatic potential, HSE06's valence-band top lies 0.55 eV below r²SCAN's, and its conduction-band bottom 0.10 eV above r²SCAN's, whose gap is 1.55 eV with the supercell's settings. Unless it is said below, a deep level stays put while those edges move, so its depth changes by that edge's shift.", "It isn't known whether the defect can turn positive.", "At a charge of −2, it has 4 S at 2.26 to 3.02 Å and 1 Cu at 2.72 Å, where La had 7 S at 2.87 to 3.14 Å and 3 Cu at 3.36 to 3.45 Å (of which 3 Cu are now 4.04 to 4.81 Å away and 4 S are now 3.27 to 4.98 Å away), and lies 2.2 Å off the site. At a charge of −1, with one unpaired electron and 36% of the atoms' spin on one Cu, it has 4 S at 2.29 to 2.79 Å and 1 Cu at 3.40 Å, where La had 7 S at 2.87 to 3.14 Å and 3 Cu at 3.36 to 3.45 Å (of which 2 Cu are now 3.78 to 4.32 Å away and 3 S are now 4.07 to 4.22 Å away), and lies 1.5 Å off the site, and one Cu atom has moved 1.2 Å towards the defect's site. At a charge of 0, it has 4 S at 2.27 to 2.74 Å and 1 Cu at 3.42 Å, where La had 7 S at 2.87 to 3.14 Å and 3 Cu at 3.36 to 3.45 Å (of which 2 Cu are now 3.76 to 4.27 Å away and 3 S are now 4.02 to 4.23 Å away), and lies 1.4 Å off the site, and one Cu atom has moved 1.2 Å towards the defect's site.", "At a charge of −4 it or the atoms near it can rearrange, but the best such structure that was found seems to miss being stable by 0.55 eV (which isn't settled) where it comes nearest: it has 3 S at 2.37 Å and 2 Cu at 2.41 to 2.58 Å, where La had 7 S at 2.87 to 3.14 Å and 3 Cu at 3.36 to 3.45 Å (of which 3 Cu are now 4.23 to 5.21 Å away and 5 S are now 3.46 to 5.52 Å away), and lies 2.8 Å off the site.", "The following capture's numbers are only for information, and aren't settled, since its level may in truth be shallow. At a charge of −1 the defect can capture an electron from the conduction-band bottom, which frees 1.19 eV. The atoms then move, by 8.8 amu^½ Å in mass-weighted distance, and give 0.33 eV to phonons, so the emission peaks at 0.85 eV. Of that relaxation, 0.12 eV is the correction for the cell's size, mostly for the ions' polarisation beyond it. The motion and its forces are only those within the cell. By the forces that set off that motion, the phonons' mean energy is 23 meV, and so the Huang–Rhys factor is 15. That makes the band 0.20 eV wide at half its height in the cold, and 0.32 eV at 300 K. The two states' parabolas cross 0.54 eV up, which is the classical barrier to capture without light. Any error in HSE06's gap passes into these energies.", "Where Cu has a partly filled d or f shell, its levels are less sure, since r²SCAN misplaces such a shell. Much of the conduction-band bottom lies on La, whose 4f levels r²SCAN misplaces, so the defect's levels are less sure than usual.", "This method gives each carrier all of its band edge's move from r²SCAN to HSE06, or none of it, though a carrier may really take a part. Carriers that several atoms near the defect share are given none, which may leave the calculated state too low at a charge of +4, +2, +1, 0 and −1. Carriers in a wide orbital are given all of it, which raises the calculated state by 2.2 eV at a charge of +4, 1.1 eV at +2 and 0.5 eV at +1, and may be too much. So the energy at a charge of +4, +2, +1 or 0 turns on that, and isn't settled. That leaves the list of stable charges and the level (0/−1) unsettled.", "These numbers aren't settled, and are only for information. Counted from the valence-band top, the runs put the level (0/−1) at 0.53 eV.", "With the Fermi level less than 0.63 eV below the conduction-band bottom its energy is below zero, so it would form until it had pushed the Fermi level back.", "The size correction reaches 2.5 eV, so the energy at a charge of −4 is less sure. The depth of the level (−1/−2) is nearly all the valence-band top's move to HSE06's and the size correction, so it may in truth be shallow. At a charge of −2 it has moved so far that it is really an interstitial beside a vacancy. Places off the site weren't searched at a charge of −2, and so small an ion may lie lower at one. Only the nearest neighbours are listed, so longer bonds may be left out.", "With two or more holes, this defect may have a lower structure than the search found, since the atoms around it can then bond or move in more ways than were tried. So the values that this is likeliest to change aren't given, and the others are for the structures that were found.", "The remaining notes are on the crystal's structure and ground state.", "The crystal lies 12 meV per atom above another structure of this formula, one from our own calculations in space group Pnma."]}, "run_times": {"this_property": ["Our DFT code, r²SCAN single point (16 atoms, 36 k-points): 17 s on 4 vCPUs (AMD EPYC).", "Our DFT code, HSE06 single point (16 atoms, 36 k-points): 2.6 min on 16 vCPUs (AMD EPYC).", "Our DFT code, r²SCAN single point with band energies (16 atoms, 60 k-points, bands at 4 k-points): 18 s on 4 vCPUs (AMD EPYC).", "Our DFT code, r²SCAN DFPT Γ-point phonons, permittivity and Born charges with their ground state (16 atoms, 48 k-points, 5×5×5 k-mesh for the density and further k-points of its own for the field's response): 2.1 min on 16 vCPUs (AMD EPYC).", "pydefect, finite-size charge corrections, 43 runs: 2 to 4 s each on 4 vCPUs, summing to 1.7 min.", "Its runs, timed or not, include those on the perfect crystal, and any on an element, but not those behind its hull of competing phases."]}}